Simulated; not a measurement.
{"formula": "Ho3SbO3", "space_group": "C2/m", "property": "Mössbauer parameters", "of": {"nucleus": "121Sb"}, "method": {"name": "r²SCAN", "program": "our DFT code", "known_error": "In our tests its isomer shifts missed 16 measured ones by 0.5 mm/s on average, and its quadrupole couplings missed 83 measured ones of various elements, three of them Sb's, by 10% in the median."}, "notes": ["The parameters are for atoms at rest. Velocities are for the γ ray of 37.13 keV. The coupling is eQVzz, for the ground level's tabulated quadrupole moment Q of −543 mb (Stone, IAEA, INDC(NDS)-0833, 2021).", "The isomer shift is against InSb, from the density at the nucleus by a straight line that is fitted to the measured shifts of 16 sites. In our tests that line put InSb itself at +0.47 mm/s, and not at zero. How well it ranks similar crystals hasn't been tested. Any hyperfine field from the 4f moments of Ho is left out.", "Spin–orbit coupling is left out, which can move the gradients at and beside Sb. In our tests it moved some heavy elements' by next to nothing, and Bi's in Bi₂Se₃ by over half.", "The remaining notes are on the crystal's structure and ground state.", "Ho is calculated as trivalent, with its 4f electrons held in the core, so their moment and levels are left out. Its PAW file is pslibrary's, regenerated with an added f projector that was set by agreement with VASP.", "The ground state's values with spin–orbit coupling are our DFT code's without it, plus the changes that VASP finds in r²SCAN, since our DFT code can't add it with our PAW files that hold 4f electrons in the core."], "structure": {"cell": {"a": 12.964, "b": 3.83, "c": 11.606, "beta": 118.51}, "sites": [["Ho", "4i", 0.1205, 0, 0.4414], ["Ho", "4i", 0.129, 0, 0.9005], ["Ho", "4i", 0.344, 0, 0.7934], ["Sb", "4i", 0.3806, 0, 0.3189], ["O", "4i", 0.0629, 0, 0.1938], ["O", "4i", 0.3106, 0, 0.5911], ["O", "4i", 0.3374, 0, 0.9862]], "relaxed_in": "r²SCAN", "starting_structure": "a measured one from the Crystallography Open Database"}, "values": {"sites": {"Sb": {"isomer_shift_mm_per_s": 1.47, "quadrupole_coupling_mm_per_s": -1.68, "Vzz_1e21_V_per_m2": 3.83, "asymmetry": 0.27, "Vzz_axis": "at 59° to its shortest bond (to Ho)"}}}, "ground_state": {"method": "r²SCAN", "program": "our DFT code", "energy_above_hull_meV_per_atom": 37, "magnetic_order_without_4f_moments": "none"}, "notes_on_the_results": {"notes": ["By Löwdin's projections, Sb's valence shell holds 1.55 s and 4.08 p electrons, of which the p orbital along the axis of Vzz holds 1.36 electrons, and the two across it 1.36 each on average. These counts move charge from anions to cations, so they compare only between sites with like neighbours, and to about 0.03 electron. In our tests an imbalance of under 0.2 electron followed the gradient poorly. In a few test crystals an s electron was worth about −19 mm/s of shift, and a p electron +1.", "The remaining notes are on the crystal's structure and ground state.", "At its size, the gap in r²SCAN is typically 20 to 40% too narrow, by our tests, and can be under half the real one."]}, "run_times": {"this_property": ["Our DFT code, r²SCAN single point with electric field gradients (14 atoms, 160 k-points): 24 s on 4 vCPUs (AMD EPYC).", "Our DFT code, r²SCAN single point (14 atoms, 160 k-points): 32 s on 4 vCPUs (AMD EPYC).", "Together these used 3.7 vCPU-minutes."]}}